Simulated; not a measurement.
{"formula": "PtAu2In4", "space_group": "P-1", "property": "optical response and colour of a metal", "method": {"name": "r²SCAN", "program": "dft", "known_error": "In our tests on 21 metals, its reflectance near 633 nm missed the measured one by 4 percentage points in the median, but by 19 to 28 in copper, TiN and AuAl₂, and in an earlier test by 38 in VN."}, "notes": ["The spectrum is that of independent particles, without local fields or spin–orbit coupling. The free electrons' damping isn't calculated, but taken as 0.1 eV. The transitions between bands are smeared by 0.1 eV, and their lifetimes, which would smooth peaks and dips, are left out.", "A reflectance is a flat surface's at normal incidence, and the colour is that of its mirror reflection in daylight. They and ε are means over polarisations. The film is free-standing and has that mean ε, and the sunlight is AM1.5G. The sphere is far smaller than the wavelength, and a value for a range is a mean over photon energy.", "r²SCAN puts the filled d bands of Au too high, so any transitions from them begin too low, in a true metal by some tenths of an eV.", "The lowest plasmon is taken as the first energy at which ε₁ rises through zero with an ε₂ under 2, or under 5 if that zero is sharp. The strongest peak of energy loss can lie far higher. Over 8 eV ε₁ often grazes zero, so the plasmon can be many eV wide, and another zero could have counted. Its energy hasn't been tested against measurement."], "structure": {"cell": {"a": 3.974, "b": 6.594, "c": 7.144, "alpha": 117.57, "beta": 105.65, "gamma": 91.25}, "sites": [["Pt", "1a", 0, 0, 0], ["Au", "2i", 0.2419, 0.2254, 0.4873], ["In", "2i", 0.1084, 0.7354, 0.2083], ["In", "2i", 0.3777, 0.6984, 0.7676]], "relaxed_in": "r²SCAN", "starting_structure": "a calculated one from the Alexandria database"}, "values": {"unscreened_plasma_energy_of_free_electrons_eV": 6.34, "least_unscreened_plasma_energy_over_polarisations_eV": 5.28, "polarisation_of_plasmon_and_onset": "in the direction in which the crystal conducts best", "lowest_plasmon_eV": 10.03, "interband_onset_eV": null, "reflectance_percent": {"450 nm": 67, "550 nm": 70, "633 nm": 69, "650 nm": 69}, "permittivity_at_633_nm": {"ε1": -12, "ε2": 21}, "interband_ε2": {"0.5 eV": 73, "0.75 eV": 47, "1 eV": 36, "1.25 eV": 30, "1.5 eV": 25, "2 eV": 20, "3 eV": 9.9, "5 eV": 4.0}, "plasmonic_quality_−ε1/ε2_at_633_nm": 0.56, "colour_CIELAB": {"L*": 87, "a*": -1, "b*": 2, "C*": 2}, "sunlight_absorbed_by_an_opaque_piece_percent": 27, "daylight_through_a_10_nm_film_percent": 21, "width_of_hyperbolic_range_eV": 0.0, "absorption_of_a_small_sphere_in_water_um2_per_um3": {"400 to 700 nm": 15, "700 to 1350 nm": 3.6}, "mean_interband_ε2_from_800_to_2500_nm": 40}, "ground_state": {"method": "r²SCAN", "program": "dft", "energy_above_hull_meV_per_atom": 85, "magnetic_order": "none"}, "notes_on_the_results": {"notes": ["The free electrons' plasma energy is 6.34 eV (7.2 at 18° from b, 6.4 at 5° from a and 5.3 at 19° from c). The plasmon is given for light polarised in the direction in which the crystal conducts best. With the transitions between bands, the lowest plasmon lies at 10.03 eV, where that polarisation's ε₁ rises through zero and ε₂, with the free electrons' part, is 1.3.", "For light polarised in the direction in which the crystal conducts best, the ε₂ of the transitions between bands is already over 1 at 0.3 eV, the lowest energy that is looked at, so no onset is given. A clear window, in which it stays under 1 just above the plasmon, is looked for only where the plasmon lies under 5 eV.", "At 633 nm, by axis, ε is −19 + 15i at 11° from b, −16 + 20i at 11° from a and −0.61 + 28i nearly perpendicular to the ab plane. Depending on the polarisation, the reflectance runs from 59 to 76%, a contrast of 17 points.", "The absorption of a small sphere of it in water has no strong, clear peak between 0.5 and 5 eV, but rises to 133 μm² per μm³ by 5 eV. The sphere's plasmon needs ε₁ near −3.5 and a small ε₂.", "From 1.67 eV to 1.93 eV, ε₁ is negative for one polarisation and positive for another. But to count as hyperbolic it has to be larger in size than ε₂ in both, and no such range is 0.05 eV wide. Within that stretch it comes nearest at 1.80 eV, where ε is −22 + 17i at 12° from b and 1.8 + 25i nearly perpendicular to the ab plane."]}, "run_times": {"this_property": ["r²SCAN single point with independent-particle optics (7 atoms, 396 k-points, 107 bands, k·p interpolation between the k-points): 48 s on 16 vCPUs (AMD EPYC)."]}}